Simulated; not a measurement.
{"formula": "TbMgNi", "space_group": "Cmcm", "property": "relaxed structure and formation energy", "method": {"name": "r²SCAN", "program": "our DFT code", "known_error": "On compounds of trivalent lanthanides with 4f in the core in our tests, it missed measured volumes by 1.5% and five formation enthalpies by 0.1 eV per atom on average."}, "notes": ["A learned potential took the relaxation's first steps, and DFT finished it. No distortion of lower symmetry was looked for, except any that an order of spins or orbitals brings, so the crystal may be unstable against one.", "The hull is built from a list of measured and predicted phases of these elements, in the same method. Most of those were relaxed by a learned potential and then loosely by DFT, which in a few left the potential's cell as it was.", "The states at the Fermi level are averaged over about 0.1 eV.", "Tb is calculated as trivalent, with its 4f electrons held in the core, so their moment and levels are left out. Its PAW file is pslibrary's, regenerated with an added f projector that was set by agreement with VASP."], "caution": "Some of these results are doubtful; see the notes after them.", "structure": {"cell": {"a": 3.638, "b": 17.718, "c": 3.937}, "sites": [["Tb", "4c", 0, 0.0868, 0.25], ["Mg", "4c", 0, 0.2966, 0.25], ["Ni", "4c", 0, 0.4577, 0.25]], "relaxed_in": "r²SCAN", "before_relaxation": {"source": "a calculated one from the Materials Project", "space_group": "Cmcm", "cell": {"a": 3.624, "b": 17.729, "c": 3.947}, "sites": [["Tb", "4c", 0, 0.0868, 0.25], ["Mg", "4c", 0, 0.2962, 0.25], ["Ni", "4c", 0, 0.4579, 0.25]]}}, "values": {"formation_energy_eV_per_atom": -0.304, "energy_above_hull_meV_per_atom": 0, "band_gap_eV": 0.0, "states_at_fermi_level_per_eV_per_atom": 0.64, "unenhanced_sommerfeld_coefficient_mJ_per_K2_per_mol_of_atoms": 1.51, "density_g_per_cm3": 6.33, "volume_Å3_per_atom": 21.15, "magnetic_order_without_4f_moments": "none", "dimensions_of_bonding": 3, "is_polar": false, "nearest_neighbours_Å": {"Ni–Ni": 2.47, "Tb–Ni": 2.79, "Mg–Ni": 2.85}, "neighbours": {"Tb": "6 Ni (4 at 2.79 and 2 at 2.92 Å), 4 Mg at 3.38 Å and 4 Tb (2 at 3.64 and 2 at 3.65 Å)", "Mg": "1 Ni at 2.85 Å, 6 Mg (4 at 3.15 and 2 at 3.64 Å) and 4 Tb at 3.38 Å", "Ni": "2 Ni at 2.47 Å (105° apart), 6 Tb (4 at 2.79 and 2 at 2.92 Å) and 1 Mg at 2.85 Å"}, "lowest_mixture_of_other_formulas": [{"formula": "Tb2Mg3Ni2", "space_group": "Cmmm", "share_of_atoms": 0.583, "formation_energy_eV_per_atom": -0.263, "structure_is_from": "the Materials Project"}, {"formula": "Tb2MgNi2", "space_group": "P4/mbm", "share_of_atoms": 0.417, "formation_energy_eV_per_atom": -0.338, "structure_is_from": "the Materials Project"}], "energy_above_that_mixture_meV_per_atom": -10}, "notes_on_the_results": {"notes": ["The formation energy is relative to hcp Tb (with weak ferromagnetic 5d moments in r²SCAN; another order or stacking of that metal may lie slightly lower), hcp Mg and ferromagnetic fcc Ni.", "Learned potentials relaxed some other structures of this formula and put them higher, and DFT didn't calculate them, so one may still be lower. The nearest is in space group P-62m, and is estimated to lie about 35 meV per atom higher.", "The relaxed crystal is itself among the listed phases, one from the Materials Project, and the Materials Project or the COD lists a sample in its space group.", "Formation energies here have false steps from one lanthanide to the next. The energy above the hull mostly cancels these steps. These calculations overstate the lanthanides' contraction. In our r²SCAN tests against measured cells, insulators' volumes were typically 2% too large with Pr or Nd and 1 to 2% too small with Dy to Tm, against 0.5% too large with Y, La or Lu.", "No lower state came from starting with parallel or opposed spins.", "In r²SCAN the crystal came out without moments, but a metal with much Tb can have a lower state with weak 5d moments, as the element has. Its formation energy, and any height above the hull, would then be slightly too high."]}, "run_times": {"relaxation_and_ground_state": ["Our DFT code, r²SCAN single point, 12 runs: from 10 s (6 atoms, 240 k-points, light settings) to 2.0 min (12 atoms, 120 k-points, spin-polarised, light settings) on 4 vCPUs (AMD EPYC), summing to 10 min.", "Our DFT code, r²SCAN single point, 4 runs (12 atoms, 120 k-points, spin-polarised, light settings): 16 to 26 s each on 16 vCPUs (AMD EPYC), summing to 79 s.", "Our DFT code, r²SCAN relaxation (6 atoms, 320 k-points, 7 steps): 57 s on 4 vCPUs (AMD EPYC).", "Our DFT code, r²SCAN relaxation (6 atoms, 720 k-points, 7 steps): 26 s on 16 vCPUs (AMD EPYC).", "Our DFT code, r²SCAN single point with band energies (6 atoms, 384 k-points, bands at 292 k-points): 7 s on 16 vCPUs (AMD EPYC).", "Together these used 75 vCPU-minutes."]}}